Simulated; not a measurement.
{"formula": "NbRh3", "space_group": "Pm-3m", "property": "relaxed structure and formation energy", "method": {"name": "r²SCAN", "program": "dft", "known_error": "On alloys and other crystals with few anions or none in our tests, it missed measured formation enthalpies by 0.05 eV per atom and volumes by 1.5% on average."}, "notes": ["A learned potential took the relaxation's first steps, and DFT finished it. No distortion of lower symmetry was looked for, except any that an order of spins or orbitals brings, so the crystal may be unstable against one.", "The hull is built from a list of measured and predicted phases of these elements, in the same method. Most of those were relaxed by a learned potential and then loosely by DFT, which in a few left the potential's cell as it was.", "In our tests the cohesive energies of 22 transition metals missed by 0.4 eV per atom on average, and a compound carries its elements' errors in proportion.", "The states at the Fermi level are averaged over about 0.1 eV.", "The formation energy is relative to bcc Nb and fcc Rh.", "A real form can lie above another if it is made at high pressure or temperature. DFT can also misrank two forms, as r²SCAN puts rutile above anatase, and hcp Co above bcc."], "values": {"formation_energy_eV_per_atom": -0.575, "energy_above_hull_meV_per_atom": 7, "cohesive_energy_eV_per_atom": 6.26, "band_gap_eV": 0.0, "states_at_fermi_level_per_eV_per_atom": 0.5, "unenhanced_sommerfeld_coefficient_mJ_per_K2_per_mol_of_atoms": 1.18, "density_g_per_cm3": 11.54, "volume_Å3_per_atom": 14.45, "magnetic_order": "none", "dimensions_of_bonding": 3, "is_polar": false, "nearest_neighbours_Å": {"Nb–Rh": 2.73}, "neighbours": {"Nb": "12 Rh at 2.73 Å [cuboctahedron]", "Rh": "4 Nb at 2.73 Å and 8 Rh at 2.73 Å [cuboctahedron]"}, "shortest_distances_of_other_pairs_Å": {"Nb–Nb": 3.87}, "lowest_mixture_of_other_formulas": [{"formula": "Nb3Rh7", "space_group": "C2/m", "share_of_atoms": 0.625, "formation_energy_eV_per_atom": -0.54, "structure_is_from": "Alexandria"}, {"formula": "NbRh5", "space_group": "Cmmm", "share_of_atoms": 0.375, "formation_energy_eV_per_atom": -0.375, "structure_is_from": "Alexandria"}], "energy_above_that_mixture_meV_per_atom": -97}, "measured": ["Measured at an unlisted temperature: a = 3.857 Å (Transactions of the Metallurgical Society of AIME 230, 1250, 1964; COD 1539040). The relaxed volume is 0.7% larger.", "Measured: volume 14.43 Å³/atom (diffraction).", "Measured: volume 14.34 Å³/atom (diffraction)."], "structure": {"cell": {"a": 3.866}, "sites": [["Nb", "1a", 0, 0, 0], ["Rh", "3c", 0, 0.5, 0.5]], "relaxed_in": "r²SCAN", "before_relaxation": {"source": "a measured one from the Crystallography Open Database", "space_group": "Pm-3m", "cell": {"a": 3.857}, "sites": [["Nb", "1a", 0, 0, 0], ["Rh", "3c", 0, 0.5, 0.5]]}}, "notes_on_the_results": {"notes": ["The crystal lies 7 meV per atom above another structure of this formula, one from the Materials Project in space group P6_3/mmc. That structure has a formation energy of −0.582 eV per atom and 14.5 Å³ per atom, and is listed with 24 atoms in its primitive cell. On its own mesh of k-points, that structure's gap is zero in r²SCAN. The Materials Project or the COD lists a sample in that space group.", "The relaxed crystal is itself among the listed phases, one from the Materials Project, and the Materials Project or the COD lists a sample in its space group.", "No lower state came from starting with parallel spins."]}, "run_times": {"relaxation_and_ground_state": ["r²SCAN single point, 4 runs (4 atoms): from 2 s (9×9×9 k-mesh, light settings) to 11 s (9×9×9 k-mesh, spin-polarised, light settings) on 4 vCPUs (Intel Xeon), summing to 24 s.", "r²SCAN relaxation, 2 runs (4 atoms, 4 steps): 12 s (686 k-points) and 45 s (3,456 k-points) on 4 vCPUs (Intel Xeon).", "r²SCAN single point with band energies (4 atoms, 686 k-points, bands at 140 k-points): 7 s on 4 vCPUs (Intel Xeon).", "Together these used 5.9 vCPU-minutes."]}}